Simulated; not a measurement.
{"formula": "Ba2Cu2O3", "space_group": "C2/m", "property": "infrared spectrum", "method": {"name": "r²SCAN, from the harmonic vibrations at Γ and the Born charges", "program": "dft", "known_error": "In our tests of r²SCAN on 200 measured infrared and Raman lines of 41 crystals, half of the frequencies were within 1.6% and nine in ten within 7%, soft ones worst, but no intensity was compared with a measurement."}, "notes": ["By symmetry, the optical modes are 6Ag + 3Bg, seen in Raman spectra alone; and 3Au + 6Bu, seen in infrared spectra alone.", "Only a few kinds of bond are examined in naming a mode's motion, so it may also stretch others.", "The lines are at their harmonic, transverse frequencies. Stability away from Γ wasn't calculated. Intensities are areas, averaged over directions and for a mole of the formula as it's written. A relative one has the largest as 100, and is null where symmetry forbids the line. Brackets give the direction of the field that is absorbed. Only the main shares of the kinetic energy are given.", "The remaining notes are on the crystal's structure and ground state.", "r²SCAN binds monovalent Cu in oxides too weakly against divalent Cu and the metal, by about 0.1 eV for each Cu atom in our test against measurement. So it makes Cu₂O unstable against CuO and Cu, though the real one is stable.", "r²SCAN puts Cu's and Ag's filled d levels too high, so such a compound's gap is typically 0.8 to 1.5 eV too narrow, and can close."], "values": {"infrared_active_lines": 9, "strongest_line_cm-1": 640, "its_intensity_km_per_mol": 813, "total_intensity_km_per_mol": 2744, "highest_polar_longitudinal_frequency_cm-1": 802, "lines": [{"frequency_cm-1": 54, "symmetry": "Ag", "relative_intensity": null, "raman_active": true, "kinetic_energy": "Ba 79%, Cu 17%"}, {"frequency_cm-1": 77, "symmetry": "Bg", "relative_intensity": null, "raman_active": true, "kinetic_energy": "Ba 86%"}, {"frequency_cm-1": 99, "symmetry": "Au (∥ b)", "relative_intensity": 14, "raman_active": false, "kinetic_energy": "O 46%, Cu 30%, Ba 24%"}, {"frequency_cm-1": 109, "symmetry": "Bu (⊥ b)", "relative_intensity": 14, "raman_active": false, "kinetic_energy": "Cu 60%, Ba 34%"}, {"frequency_cm-1": 123, "symmetry": "Ag", "relative_intensity": null, "raman_active": true, "kinetic_energy": "Cu 79%, Ba 20%"}, {"frequency_cm-1": 125, "symmetry": "Au (∥ b)", "relative_intensity": 0, "raman_active": false, "kinetic_energy": "O 53%, Cu 38%", "motion": "bends Cu₂O₃ groups"}, {"frequency_cm-1": 126, "symmetry": "Bg", "relative_intensity": null, "raman_active": true, "kinetic_energy": "Cu 85%", "motion": "turns Cu₂O₃ groups"}, {"frequency_cm-1": 135, "symmetry": "Ag", "relative_intensity": null, "raman_active": true, "kinetic_energy": "Ba 96%"}, {"frequency_cm-1": 139, "symmetry": "Bu (⊥ b)", "relative_intensity": 21, "raman_active": false, "kinetic_energy": "Cu 44%, Ba 38%, O 17%", "motion": "shifts Cu₂O₃ groups"}, {"frequency_cm-1": 164, "symmetry": "Bu (⊥ b)", "relative_intensity": 19, "raman_active": false, "kinetic_energy": "O 88%", "motion": "bends Cu₂O₃ groups"}, {"frequency_cm-1": 240, "symmetry": "Au (∥ b)", "relative_intensity": 58, "raman_active": false, "kinetic_energy": "O 91%", "motion": "bends Cu₂O₃ groups"}, {"frequency_cm-1": 250, "symmetry": "Bg", "relative_intensity": null, "raman_active": true, "kinetic_energy": "O 91%", "motion": "bends Cu₂O₃ groups"}, {"frequency_cm-1": 252, "symmetry": "Ag", "relative_intensity": null, "raman_active": true, "kinetic_energy": "O 94%", "motion": "bends Cu₂O₃ groups"}, {"frequency_cm-1": 271, "symmetry": "Ag", "relative_intensity": null, "raman_active": true, "kinetic_energy": "Cu 78%, O 18%", "motion": "stretches Cu–O symmetrically"}, {"frequency_cm-1": 313, "symmetry": "Bu (⊥ b)", "relative_intensity": 49, "raman_active": false, "kinetic_energy": "O 95%", "motion": "bends Cu₂O₃ groups"}, {"frequency_cm-1": 640, "symmetry": "Bu (⊥ b)", "relative_intensity": 100, "raman_active": false, "kinetic_energy": "O 85%, Cu 15%", "motion": "stretches Cu–O"}, {"frequency_cm-1": 678, "symmetry": "Ag", "relative_intensity": null, "raman_active": true, "kinetic_energy": "O 82%, Cu 18%", "motion": "stretches Cu–O"}, {"frequency_cm-1": 765, "symmetry": "Bu (⊥ b)", "relative_intensity": 63, "raman_active": false, "kinetic_energy": "O 89%", "motion": "stretches Cu–O antisymmetrically"}]}, "structure": {"cell": {"a": 13.34, "b": 4.073, "c": 5.584, "beta": 103.07}, "sites": [["Ba", "4i", 0.3659, 0, 0.7061], ["Cu", "4i", 0.0839, 0, 0.7866], ["O", "2a", 0, 0, 0], ["O", "4i", 0.17, 0, 0.59]], "relaxed_in": "r²SCAN", "starting_structure": "a calculated one from the Alexandria database"}, "ground_state": {"method": "r²SCAN", "program": "dft", "energy_above_hull_meV_per_atom": 41, "magnetic_order": "none"}, "notes_on_the_results": {"notes": ["The Born charges, as means over directions and each element's atoms, are 2.71 for Ba, 0.24 for Cu and −1.96 for O. A line's dipole needn't follow from the mean Born charges, since their principal values run from −0.63 to 1.77 for Cu and from −2.78 to −1.12 for O."]}, "run_times": {"this_property": ["r²SCAN DFPT Γ-point phonons, permittivity and Born charges with their ground state (7 atoms, 120 k-points, further k-points of its own for the field's response): 21 s on 16 vCPUs (AMD EPYC)."]}}